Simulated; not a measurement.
{"formula": "K2Te2", "space_group": "P-62m", "property": "relaxed structure and formation energy", "method": {"name": "r²SCAN+rVV10", "program": "dft", "known_error": "On compounds with a large volume per atom in our tests, it missed measured formation enthalpies by 0.06 eV per atom and volumes by 1.7% on average. Its competing phases and elements may have used one too. Put on one zero, their energies agreed within 0.13 meV per atom in nine of ten, but about one magnetic run in fifty ended in another state."}, "notes": ["A learned potential took the relaxation's first steps, and DFT finished it. No distortion of lower symmetry was looked for, except any that an order of spins or orbitals brings, so the crystal may be unstable against one.", "The values with spin–orbit coupling rest on a further run, with no atom moved. All the others leave it out.", "The hull is built from a list of measured and predicted phases of these elements, in the same method. Most of those were relaxed by a learned potential and then loosely by DFT, which in a few left the potential's cell as it was.", "A label such as K1 counts that element's sites, in the structure's order.", "The formation energy is relative to bcc K and trigonal Te.", "A real form can lie above another if it is made at high pressure or temperature. DFT can also misrank two forms, as r²SCAN puts rutile above anatase, and hcp Co above bcc.", "With spin–orbit coupling a gap in r²SCAN+rVV10 is usually too narrow, so it needn't be nearer the real one than the gap without."], "caution": "Some of these results are doubtful; see the notes after them.", "values": {"formation_energy_eV_per_atom": -0.992, "energy_above_hull_meV_per_atom": 22, "cohesive_energy_eV_per_atom": 2.71, "band_gap_eV": 0.48, "gap_is_direct": false, "least_direct_gap_eV": 1.19, "density_g_per_cm3": 3.31, "volume_Å3_per_atom": 41.84, "magnetic_order": "none", "formation_energy_with_spin_orbit_eV_per_atom": -0.987, "band_gap_with_spin_orbit_eV": 0.26, "least_direct_gap_with_spin_orbit_eV": 1.0, "dimensions_of_bonding": 3, "is_polar": false, "nearest_neighbours_Å": {"Te–Te": 2.8, "K–Te": 3.51}, "neighbours": {"K1": "6 Te (4 at 3.51 and 2 at 3.54 Å)", "K2": "6 Te (2 at 3.56 and 4 at 3.60 Å)", "Te1": "1 Te at 2.80 Å and 6 K (3 at 3.54 and 3 at 3.56 Å)", "Te2": "1 Te at 2.81 Å and 6 K (3 at 3.51 and 3 at 3.60 Å)"}, "lowest_mixture_of_other_formulas": [{"formula": "K2Te3", "space_group": "Pnma", "share_of_atoms": 0.556, "formation_energy_eV_per_atom": -0.858, "structure_is_from": "the Materials Project"}, {"formula": "K5Te3", "space_group": "I4/m", "share_of_atoms": 0.444, "formation_energy_eV_per_atom": -1.177, "structure_is_from": "the Materials Project"}], "energy_above_that_mixture_meV_per_atom": 8}, "measured": ["Measured: volume 43.66 Å³/atom (diffraction)."], "structure": {"cell": {"a": 9.464, "c": 6.473}, "sites": [["K", "3f", 0.3198, 0, 0], ["K", "3g", 0.6536, 0, 0.5], ["Te", "2e", 0, 0, 0.284], ["Te", "4h", "1/3", "2/3", 0.2172]], "relaxed_in": "r²SCAN+rVV10", "before_relaxation": {"source": "a calculated one from the Materials Project", "space_group": "P-62m", "cell": {"a": 9.548, "c": 6.571}, "sites": [["K", "3f", 0.3193, 0, 0], ["K", "3g", 0.6537, 0, 0.5], ["Te", "2e", 0, 0, 0.2869], ["Te", "4h", "1/3", "2/3", 0.214]]}}, "notes_on_the_results": {"notes": ["With a gap as narrow as this crystal's, r²SCAN+rVV10 can put the wrong valley lowest, as it does in Ge.", "The crystal lies 22 meV per atom above another structure of this formula, one built by analogy with a form of RbTe, in space group Pbam. That structure has a formation energy of −1.014 eV per atom and 34.7 Å³ per atom, and is listed with 8 atoms in its primitive cell. On its own mesh of k-points, that structure's gap is 1.0 eV in r²SCAN+rVV10.", "The relaxed crystal is itself among the listed phases, one from the Materials Project, and the Materials Project or the COD lists a sample in its space group.", "No moments survive from a start with parallel spins.", "The band gap is indirect, from Γ to A. The least direct gap lies at A.", "In r²SCAN+rVV10, a gap as narrow as this crystal's is often half the real one, or less."]}, "run_times": {"relaxation_and_ground_state": ["r²SCAN+rVV10 single point, 2 runs (12 atoms, 36 k-points): 20 s and 41 s (spin-polarised) on 4 vCPUs (AMD EPYC).", "r²SCAN+rVV10 relaxation, 2 runs (12 atoms): 16 s (45 k-points, 7 steps) and 16 s (96 k-points, 5 steps) on 16 vCPUs (AMD EPYC).", "r²SCAN+rVV10 single point with band energies (12 atoms, 80 k-points, bands at 47 k-points): 18 s on 16 vCPUs (AMD EPYC).", "r²SCAN+rVV10 single point with band energies (12 atoms, 80 k-points, bands at 12 k-points): 35 s on 4 vCPUs (AMD EPYC).", "r²SCAN+rVV10+SOC single point with band energies, 2 runs (12 atoms, 36 k-points): 21 s (with a search for the band edges over many further k-points) and 30 s (bands at 9 k-points) on 16 vCPUs (AMD EPYC).", "Together these used 33 vCPU-minutes."]}}